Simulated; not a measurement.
{"formula": "SrLa2O4", "space_group": "Pnma", "property": "refractive index and optical absorption", "method": {"name": "r²SCAN by independent particles, moved to HSE06's gap, without excitons, local fields, phonons or spin–orbit coupling", "program": "dft", "known_error": "In our tests on 54 crystals with direct gaps over 1.2 eV, it missed the refractive index measured below the gap by 3% on average, while Abbe numbers were about a quarter too high, and absorption near the edge was often only half the measured."}, "notes": ["r²SCAN misplaces the f levels of La, so the transitions from or to them are unreliable.", "The remaining notes are on the crystal's structure and ground state.", "The gap in r²SCAN is typically 20 to 30% too narrow, by our tests."], "caution": "The crystal's structure or ground state is in some doubt; see the notes after the results.", "values": {"refractive_index_at_long_wavelengths": 1.98, "electronic_permittivity": 3.94, "refractive_index_at_589_nm": 2.02, "refractive_index_at_589_nm_by_polarisation": {"along a": 2.01, "along b": 2.04, "along c": 2.01}, "birefringence_at_long_wavelengths": 0.028, "birefringence_at_589_nm": 0.03, "abbe_number": 36, "onset_of_direct_absorption_at_1_per_μm_eV": 5.13, "onset_above_band_gap_eV": 0.42, "onset_of_direct_absorption_at_10_per_μm_eV": 5.57, "direct_absorption_at_589_nm_per_μm": 0, "efficiency_of_an_ideal_solar_cell_0.5_μm_thick_by_direct_absorption_percent": 0.0}, "structure": {"cell": {"a": 10.286, "b": 3.671, "c": 12.36}, "sites": [["Sr", "4c", 0.2572, 0.25, 0.1451], ["La", "4c", 0.063, 0.25, 0.8801], ["La", "4c", 0.1008, 0.25, 0.3923], ["O", "4c", 0.0173, 0.25, 0.2111], ["O", "4c", 0.0615, 0.25, 0.5855], ["O", "4c", 0.2722, 0.25, 0.805], ["O", "4c", 0.3513, 0.25, 0.5084]], "relaxed_in": "r²SCAN", "starting_structure": "a calculated one from the Alexandria database"}, "ground_state": {"method": "r²SCAN", "program": "dft", "energy_above_hull_meV_per_atom": 43, "magnetic_order": "none"}, "notes_on_the_results": {"notes": ["Every transition is moved up by 0.97 eV, which makes the least direct gap 4.75 eV, as in HSE06. The band gap in HSE06 is 4.71 eV, and without phonons nothing is absorbed between the two.", "The transition across r²SCAN's least direct gap, at Γ, is forbidden or nearly so: its Kane energy 2|p|²/m is under 0.01 eV. The first transition at that point whose mean Kane energy is 1 eV or more lies 1.15 eV higher.", "Direct absorption that is under 1 per μm, but can still matter in a thick piece, begins at the least direct gap of 4.75 eV.", "The polarisations' onsets lie close together: their spread, from where one reaches 1 per μm to where all do, is 0.07 eV.", "Up to 12 eV, the mean ε₂, smoothed, has peaks of 5.3 at 8.2 eV and 5.2 at 10.1 eV.", "The onsets share the error of HSE06's gap. In our tests on crystals other than halides to which it gave 4 to 6 eV, HSE06 missed 14 measured band gaps by 0.4 eV on average, nearly always too narrow, and 28 edges of absorption by as much, either way.", "The remaining notes are on the crystal's structure and ground state.", "Learned potentials relaxed some other structures of this formula and put them higher, and DFT didn't calculate them, so one may still be lower."]}, "run_times": {"this_property": ["HSE06 single point with band energies (28 atoms, 12 k-points, bands at 6 k-points): 29 s on 16 vCPUs (AMD EPYC).", "r²SCAN single point with independent-particle optics, 2 runs (28 atoms, 40 k-points): 82 s (1 k-point for the optics, 168 empty bands) and 16 min (211 empty bands) on 4 vCPUs (AMD EPYC).", "Together these used 77 vCPU-minutes."]}}